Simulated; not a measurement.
{"reaction": "SnCl4(OMe2) → SnCl4 + Me2O", "what": "Loss of OMe2 from tetrachloro(dimethyl ether)tin as a neutral molecule, in the gas", "ligands": {"OMe2": "dimethyl ether"}, "about": "Each species is calculated as one uncharged molecule in vacuum, in its lowest form found, whatever its form in a real solid, liquid or vapour. Molecules are chosen to fill series, and some have never been made.", "series": ["Loss of OMe2 from MCl4(OMe2) as a neutral molecule, in the gas", "Loss of L from SnCl4L as a neutral molecule, in the gas"], "method": {"program": "The DFT code, in Gaussian basis sets, with all electrons and scalar relativity (X2C).", "structures": "Shapes, conformers and spins were searched with the learned potential OrbMol-v2. The lowest few of each spin were then relaxed in PBE0-D3(BJ), which also gave the harmonic vibrations. That used x2c-TZVPPall on C and H, and the energies' basis on other atoms.", "energies": "Single points on those structures, each with a search for lower electronic states, in x2c-TZVPPall (quadruple zeta from K on) with added diffuse functions, and with no counterpoise correction. Open shells are unrestricted, and so is a singlet where that lowers it. Each species has the spin that is lowest in ωB97M-V, which is the main method. ωB97M(2) is a double hybrid.", "CCSD(T)": "On restricted Hartree–Fock orbitals, in x2c-TZVPPall, plus MP2's change on going to x2c-QZVPPall with added diffuse functions. Hf to Hg instead have cc-pwCVTZ-PP and cc-pwCVQZ-PP, with core potentials. The valence is correlated, with any shells just under it, and the rest is frozen. It isn't extrapolated to a complete basis.", "thermal_terms": "An ideal gas at 1 bar, of rigid rotors with PBE0-D3(BJ)'s unscaled harmonic vibrations. The entropy of modes under about 100 cm⁻¹ is damped by Grimme's formula. Only one conformer counts, so entropies and free energies of floppy molecules are rough. All the methods share these terms, and the spin–orbit shift.", "charges_and_bond_orders": "Intrinsic charges and spin populations come from the DFT code's own form of intrinsic atomic orbitals, and bond orders are Wiberg–Mayer indices in similar orbitals.", "spin_orbit_coupling": "Its shift is that of self-consistent two-component PBE0, in a triple-zeta basis with spin–orbit core potentials on heavy atoms. A light degenerate radical has its first-order lowering instead, and a free F, Cl or Br atom has its hydride's shift plus that lowering (an atom's from the DFT code's built-in PBE atom)."}, "check_against_measurements": "This reaction counts as unchecked, as the check had too few cases like it. On 25 measured binding enthalpies of neutral ligands (mostly CO on transition metals, and amines and ethers on group 13), ωB97M-V is off by a mean of 13 kJ/mol (12%), and misses the marks that were set beforehand.", "check_of_the_search": "Of 139 random reactions that were searched again, with 2.5 times the effort and other random starts, 0 of 263 species and 2 of 32 saddles came out over 4 kJ/mol lower. The largest fall in a barrier was 41 kJ/mol (13%). The reaction enthalpies moved by a mean of 0.1 kJ/mol (0.04%). That leaves out 1 whose repeat hadn't ended.", "products_less_reactants": {"enthalpy_at_298_K_kJ_per_mol": {"ωB97M-V": 37.8, "PBE0-D3(BJ)": 31.2, "r²SCAN-D4": 35.1, "ωB97M(2)": 36.9, "CCSD(T)": 36.4}, "agreement": "The 5 values agree on its sign. They span 7 kJ/mol, or 17% of ωB97M-V's.", "its_parts_kJ_per_mol": {"ωB97M-V electronic energy": 45.1, "spin–orbit shift": -0.1, "PBE0-D3(BJ) zero-point energy": -6.5, "heating to 298 K": -0.7}, "PBE0-D3(BJ)_entropy_at_298_K_J_per_mol_K": 145, "ωB97M-V_Gibbs_energy_at_1_bar_kJ_per_mol": {"298 K": -5, "500 K": -36, "700 K": -66}, "D3(BJ)_dispersion's_part_of_PBE0's_value_kJ_per_mol": 18.5}, "the_broken_bond_in_PBE0-D3(BJ)": {"ligand": "OMe2", "distances_Å": {"Sn–O": 2.486}, "bond_order": 0.18, "relaxed_force_constant_N_per_m": 21, "ligand's_intrinsic_charge_e": 0.11, "ligand's_Bader_charge_e": 0.04, "electronic_energy_to_part_the_unrelaxed_fragments_kJ_per_mol": 72, "their_relaxation_afterwards_kJ_per_mol": {"the rest": -31, "the ligand": -3}}, "ceilings_on_the_rate": {"method": "A rough ceiling, as no path was searched: the equilibrium constant, times the rate at which the two products would rejoin if every collision of hard spheres 5 Å across did so, and at most kT/h. A barrier to rejoining, a change of spin or the need to line up makes the real rate lower, perhaps by powers of ten. It's the forward rate alone, in the high-pressure limit, so a small molecule at a reactor's pressure can be far slower, and a surface far faster. The rates aren't checked against measurements, and an error of 10 kJ/mol changes one 8-fold at 300 °C. The methods share their entropies, whose error can be tenfold too, and isn't in the spread.", "200 °C": "In every method it's at the cap that kT/h sets, 10^13.0 per s, so the energies don't limit it.", "300 °C": "In every method it's at the cap that kT/h sets, 10^13.1 per s, so the energies don't limit it.", "400 °C": "In every method it's at the cap that kT/h sets, 10^13.1 per s, so the energies don't limit it."}, "species": [{"species": "SnCl4(OMe2)", "name": "tetrachloro(dimethyl ether)tin", "formula": "C2H6Cl4OSn", "spin": "singlet", "starts_relaxed": {"by the learned potential": 40, "by DFT, until clearly higher": 2}, "in_PBE0-D3(BJ)": {"bonds_to_the_centre": [{"ligand": "Cl", "count": 3, "distances_Å": {"Sn–Cl": 2.308}, "bond_order": 0.81, "relaxed_force_constant_N_per_m": 223, "ligand's_intrinsic_charge_e": -0.34}, {"ligand": "Cl", "count": 1, "distances_Å": {"Sn–Cl": 2.327}, "bond_order": 0.79, "relaxed_force_constant_N_per_m": 213, "ligand's_intrinsic_charge_e": -0.37}, {"ligand": "OMe2", "count": 1, "distances_Å": {"Sn–O": 2.486}, "bond_order": 0.18, "relaxed_force_constant_N_per_m": 21, "ligand's_intrinsic_charge_e": 0.11}], "angles_degrees": {"Cl–Sn–Cl": [98, 100, 115, 119], "Cl–Sn–O": [79, 81, 82, 178]}, "centre's_charge_e": {"intrinsic": 1.3, "Bader": 2.13}, "dipole_moment_D": 5.02, "highest_filled_level_eV": -8.88, "orbital_gap_eV": 6.03, "zero_point_energy_kJ_per_mol": 228.9, "entropy_at_298_K_J_per_mol_K": 483, "strongest_harmonic_infrared_bands_[cm⁻¹,km/mol]": [[366, 68], [390, 127], [937, 85], [1107, 56], [3042, 73]], "atoms_Å": "Sn 0.000 0.000 0.000; Cl 0.400 -0.766 -2.140; Cl -0.644 2.206 0.292; Cl 2.190 0.178 0.765; Cl -0.795 -1.593 1.468; C -2.666 0.587 -2.009; O -2.351 -0.097 -0.803; C -3.386 0.083 0.155; H -2.761 1.660 -1.824; H -1.864 0.401 -2.717; H -3.605 0.196 -2.408; H -3.119 -0.481 1.044; H -3.495 1.142 0.403; H -4.324 -0.300 -0.254"}}, {"species": "SnCl4", "name": "tin tetrachloride", "formula": "Cl4Sn", "spin": "singlet", "starts_relaxed": {"by the learned potential": 16, "by DFT, until clearly higher": 3}, "in_PBE0-D3(BJ)": {"bonds_to_the_centre": [{"ligand": "Cl", "count": 4, "distances_Å": {"Sn–Cl": 2.289}, "bond_order": 0.85, "relaxed_force_constant_N_per_m": 251, "ligand's_intrinsic_charge_e": -0.33}], "angles_degrees": {"Cl–Sn–Cl": [109, 110]}, "centre's_charge_e": {"intrinsic": 1.31, "Bader": 2.07}, "dipole_moment_D": 0.0, "highest_filled_level_eV": -9.78, "orbital_gap_eV": 6.59, "zero_point_energy_kJ_per_mol": 12.7, "entropy_at_298_K_J_per_mol_K": 364, "strongest_harmonic_infrared_bands_[cm⁻¹,km/mol]": [[123, 30], [403, 194]], "atoms_Å": "Sn 0.000 0.000 0.000; Cl -1.517 -1.010 -1.386; Cl 2.059 0.006 -1.000; Cl -0.657 2.154 0.410; Cl 0.115 -1.151 1.976"}}, {"species": "Me2O", "name": "dimethyl ether", "formula": "C2H6O", "smiles": "COC", "spin": "singlet"}], "run_times": ["search over shapes, conformers and spins, with the learned potential OrbMol-v2, 3 runs (5 to 14 atoms): 13 to 88 s each on 4 vCPUs (AMD EPYC).", "PBE0-D3(BJ) relaxations and vibrations, in the DFT code (14 atoms): 227 s on 8 vCPUs (AMD EPYC).", "single points in four functionals, with PBE0's charges and bond orders, in the DFT code (14 atoms): 122 s on 8 vCPUs (AMD EPYC).", "PBE0-D3(BJ) relaxations and vibrations, in the DFT code, 2 runs (5 to 9 atoms): 11 to 192 s each on 4 vCPUs (AMD EPYC).", "single points in four functionals, with PBE0's charges and bond orders, in the DFT code, 2 runs (5 to 9 atoms): 22 to 29 s each on 4 vCPUs (AMD EPYC).", "PBE0 single points without and with spin–orbit coupling, in the DFT code (14 atoms): 18 s on 8 vCPUs (AMD EPYC).", "CCSD(T) in a triple-zeta basis, and MP2 in a quadruple-zeta one, in the DFT code (14 atoms): 269 s on 16 vCPUs (AMD EPYC).", "PBE0 single points without and with spin–orbit coupling, in the DFT code, 2 runs (5 to 9 atoms): 4 to 7 s each on 4 vCPUs (AMD EPYC).", "CCSD(T) in a triple-zeta basis, and MP2 in a quadruple-zeta one, in the DFT code, 2 runs (5 to 9 atoms): 9 to 21 s each on 8 vCPUs (AMD EPYC).", "PBE0-D3(BJ) single points of the two unrelaxed fragments, in the DFT code (5 atoms): 11 s on 4 vCPUs (AMD EPYC)."]}